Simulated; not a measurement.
{"formula": "NiAlCrO4", "space_group": "P4_122", "property": "magnetic ground state among collinear orders", "method": {"name": "r²SCAN+U (U = 2.4 eV on Ni and 1 eV on Cr)", "program": "dft", "known_error": "On oxides and halides with a U in our tests, it told rightly whether a magnet has a net moment or is an antiferromagnet in 158 of 184, missed measured ordered moments by 0.3 μB on average, and gave an order to 10 of 11 that really have none. Its competing phases and elements may have used one too. Put on one zero, their energies agreed within 0.13 meV per atom in nine of ten, but about one magnetic run in fifty ended in another state."}, "notes": ["The moments are spins alone, and a site's is that within a sphere whose radius is about 0.4 of its atom's shortest bond.", "A label such as O1 counts that element's sites, in the structure's order.", "In our tests on oxides, the gap in r²SCAN with a U missed measured ones by 0.5 eV on average, and was about as often too wide as too narrow."], "caution": "Some of these results are doubtful; see the notes after them.", "values": {"magnetic_order": "antiferromagnetic", "kind_of_order_is_decided_in_this_method": true, "net_moment_μB_per_formula_unit": 0.0, "site_moments_μB": {"Ni": [1.69, -1.69], "Cr": [2.43, -2.43], "O1": [0.08, -0.08], "O2": [0.04, -0.04]}, "list_of_orders": [{"order": "the ground state's order (spins opposed in none of the Ni–Ni pairs at 2.86 Å, half of the Cr–Ni pairs at 2.89 Å, all of the Cr–Cr pairs at 4.97 Å, none of the Ni–Ni pairs at 4.97 Å and none of the Cr–Cr pairs at 4.99 Å)", "energy_meV_per_magnetic_atom": -7.6}, {"order": "spins opposed in none of the Ni–Ni pairs at 2.86 Å, half of the Cr–Ni pairs at 2.89 Å, none of the Cr–Cr pairs at 4.97 Å, none of the Ni–Ni pairs at 4.97 Å and all of the Cr–Cr pairs at 4.99 Å", "energy_meV_per_magnetic_atom": -6.0}, {"order": "spins opposed in all of the Ni–Ni pairs at 2.86 Å, half of the Cr–Ni pairs at 2.89 Å, all of the Cr–Cr pairs at 4.97 Å, none of the Ni–Ni pairs at 4.97 Å and none of the Cr–Cr pairs at 4.99 Å", "energy_meV_per_magnetic_atom": -5.4}, {"order": "parallel spins", "energy_meV_per_magnetic_atom": 0}, {"order": "Cr opposed to Ni (spins opposed in none of the Ni–Ni pairs at 2.86 Å, all of the Cr–Ni pairs at 2.89 Å, none of the Cr–Cr pairs at 4.97 Å, none of the Ni–Ni pairs at 4.97 Å and none of the Cr–Cr pairs at 4.99 Å)", "energy_meV_per_magnetic_atom": 7.5}]}, "structure": {"cell": {"a": 5.78, "c": 8.155}, "sites": [["Ni", "4a", 0, 0.2463, 0], ["Al", "4c", 0.2511, 0.2511, 0.375], ["Cr", "4b", 0.5, 0.2475, 0], ["O", "8d", 0.0047, 0.2588, 0.7469], ["O", "8d", 0.258, 0.4971, 0.9945]], "relaxed_in": "r²SCAN+U (U = 2.4 eV on Ni and 1 eV on Cr)", "starting_structure": "a calculated one from the Open Quantum Materials Database"}, "ground_state": {"method": "r²SCAN+U", "program": "dft", "energy_above_hull_meV_per_atom": 0}, "notes_on_the_results": {"notes": ["By their coarse meshes of k-points, the list's energies can be several meV off.", "Spins are parallel out to 2.86 Å, and opposed in half of the Cr–Ni pairs at 2.89 Å and in all of the Cr–Cr pairs at 2.90 Å.", "This is the lowest state found from 38 collinear starts. The list's distances and energies, per Ni or Cr atom, are from rougher runs with fewer k-points, on the structure relaxed from parallel spins. With the two compared states relaxed and with the full k-points, this state lies 9.2 meV per Ni or Cr atom below parallel spins. In rougher runs, whose k-points may differ, another magnetic order has nearly the lowest one's energy, and a gap in r²SCAN+U that is about 0.3 eV narrower. The list leaves out further states, from −5.3 up."]}}